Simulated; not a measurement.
{"formula": "CdS2O7", "space_group": "P2_1/c", "property": "refractive index and optical absorption", "method": {"name": "r²SCAN by independent particles, moved to HSE06's gap, without excitons, local fields, phonons or spin–orbit coupling", "program": "dft", "known_error": "In our tests on 54 crystals with direct gaps over 1.2 eV, it missed the refractive index measured below the gap by 3% on average, while Abbe numbers were about a quarter too high, and absorption near the edge was often only half the measured."}, "notes": ["The onsets share the error of HSE06's gap. In our tests on 19 crystals other than halides to which it gave over 6 eV, HSE06 missed the measured gap, mostly an edge of absorption, by 0.65 eV on average, and was usually too narrow.", "The remaining notes are on the crystal's structure and ground state.", "The gap in r²SCAN is typically 20 to 30% too narrow, by our tests."], "structure": {"cell": {"a": 5.201, "b": 13.012, "c": 9.682, "beta": 121.1}, "sites": [["Cd", "4e", 0.1337, 0.1534, 0.3299], ["S", "4e", 0.2774, 0.6825, 0.5877], ["S", "4e", 0.3654, 0.0228, 0.6914], ["O", "4e", 0.0055, 0.6726, 0.432], ["O", "4e", 0.1824, 0.5129, 0.2547], ["O", "4e", 0.2367, 0.1099, 0.5832], ["O", "4e", 0.238, 0.7412, 0.7028], ["O", "4e", 0.3254, 0.5636, 0.6516], ["O", "4e", 0.4555, 0.209, 0.9158], ["O", "4e", 0.4718, 0.5583, 0.1313]], "relaxed_in": "r²SCAN", "starting_structure": "a calculated one from the Materials Project"}, "values": {"refractive_index_at_long_wavelengths": 1.6, "electronic_permittivity": 2.57, "refractive_index_at_589_nm": 1.61, "birefringence_at_long_wavelengths": 0.008, "birefringence_at_589_nm": 0.008, "abbe_number": 72, "onset_of_direct_absorption_at_1_per_μm_eV": 7.19, "onset_above_band_gap_eV": 0.87, "onset_of_direct_absorption_at_10_per_μm_eV": 7.81, "direct_absorption_at_589_nm_per_μm": 0, "efficiency_of_an_ideal_solar_cell_0.5_μm_thick_by_direct_absorption_percent": 0.0}, "ground_state": {"method": "r²SCAN", "program": "dft", "energy_above_hull_meV_per_atom": 0, "magnetic_order": "none"}, "notes_on_the_results": {"notes": ["Every transition is moved up by 1.27 eV, which makes the least direct gap 6.34 eV, as in HSE06. That is also its band gap, to within 0.02 eV.", "The transition across r²SCAN's least direct gap, at Γ, is forbidden or nearly so: its Kane energy 2|p|²/m is under 0.01 eV. The first transition at that point whose mean Kane energy is 1 eV or more lies 1.80 eV higher.", "Direct absorption that is under 1 per μm, but can still matter in a thick piece, begins at the least direct gap of 6.34 eV.", "Some polarisation reaches 1 per μm at 7.10 eV, and at 7.28 eV all of them do, a spread of 0.18 eV. The first polarisation lies along c and the last along b, 90° apart.", "Up to 13 eV, the mean ε₂, smoothed by 0.1 eV, has a peak of 3.4 at 11.6 eV."]}, "run_times": {"this_property": ["HSE06 single point with band energies (40 atoms, 12 k-points, bands at 7 k-points): 50 s on 16 vCPUs (AMD EPYC).", "r²SCAN single point with independent-particle optics (40 atoms, 36 k-points, 18-point k-mesh for the optics, 268 bands, k·p interpolation between the k-points): 34 s on 16 vCPUs (AMD EPYC).", "r²SCAN single point with independent-particle optics (40 atoms, 36 k-points, 1 k-point for the optics, 76 empty bands): 20 s on 16 vCPUs (AMD EPYC).", "Together these used 28 vCPU-minutes."]}}